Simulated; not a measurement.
{"formula": "CaRh6Se8", "space_group": "R-3", "property": "electric field gradients and quadrupole couplings", "method": {"name": "r²SCAN", "program": "dft", "known_error": "In our tests on 74 crystals, 83 quadrupole couplings of various elements lay typically 10% from the measured ones, and within 25% four times in five, though small ones can be far off."}, "notes": ["The gradients are for atoms at rest. Vzz is the tensor's principal value of largest size. A coupling is the size of eQVzz/h, for the isotope's tabulated quadrupole moment Q (Stone, IAEA, INDC(NDS)-0833, 2021). A site's number counts its element's sites in the structure's order."], "caution": "Some of these results are doubtful; see the notes after them.", "values": {"sites": {"Ca": {"Vzz_1e21_V_per_m2": -2.79, "asymmetry": 0.0, "Vzz_axis": "along c (towards a neighbouring Se)", "isotope": "43Ca", "quadrupole_coupling_size_MHz": 2.75, "highest_NQR_line_MHz": 0.59}, "Rh": {"Vzz_1e21_V_per_m2": 2.04, "asymmetry": 0.93}, "Se1": {"Vzz_1e21_V_per_m2": -3.37, "asymmetry": 0.0}, "Se2": {"Vzz_1e21_V_per_m2": 12.7, "asymmetry": 0.75}}}, "structure": {"cell": {"a": 9.427, "c": 11.563}, "sites": [["Ca", "3a", 0, 0, 0], ["Rh", "18f", 0.0211, 0.1996, 0.3871], ["Se", "6c", 0, 0, 0.2462], ["Se", "18f", 0.0059, 0.3885, 0.2477]], "relaxed_in": "r²SCAN", "starting_structure": "a calculated one from the Alexandria database"}, "ground_state": {"method": "r²SCAN", "program": "dft", "energy_above_hull_meV_per_atom": 112, "magnetic_order": "none"}, "notes_on_the_results": {"notes": ["At Rh, Se1 and Se2, a coarser mesh of k-points may change the gradient by up to a quarter, or by 0.04 × 10²¹ V/m² where it is small.", "Where the asymmetry is near 1, Vzz's sign and axis say little."]}, "run_times": {"this_property": ["r²SCAN single point with electric field gradients, 2 runs (15 atoms): 17 s (324 k-points) and 40 s (686 k-points) on 16 vCPUs (Intel Xeon)."]}}